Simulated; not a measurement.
{"series": "Quadrupole couplings: pairs of H in oxygen vacancies in amorphous In–Ga–Zn oxide (In:Ga:Zn = 3:1:1)", "what_changes": "the site", "about": "These values are gathered from the members' own records, and the series may have further members that aren't given here. A pair of members is compared in the methods that have both. The methods disagree on it if two put it in opposite orders, each by more than any stated margin, and it's otherwise too close to tell if one is within that margin. Signs are counted likewise. A percentage is null where the mean size is within the margin. Agreement between methods doesn't show that they're right.", "quantities": [{"quantity": "the size of ²H's C_Q at an H on metal at charge +2, in MHz", "methods_and_checks": ["Plane-wave PAW DFT in VASP 6.6.1, with the potentials In_d, Ga_d_GW, Zn, O and H, at 450 eV, in a periodic amorphous cell of about 72 metal atoms, made self-consistent at the one k-point (¼, ¼, ¼). Each run begins with a rough one in PBEsol, which in a charged cell gives a BRMIX warning, as it starts from neutral atoms. Every run is a single point at a structure that r²SCAN relaxed in our DFT code, in a cell that a learned potential had quenched. A defect's structure is a minimum from a search about one site. It needn't be the lowest there, nor its charge the stable one. The cell has one defect for about 100 O, and a uniform background cancels any charge. Its O are matched to the perfect film's by the least movement, which also names any vacant site, and a distance from the defect is from the nearest of that site and its H. r²SCAN and LAK are meta-GGAs, and HSE06 is a screened hybrid. A quadrupole coupling, as NMR sees it, is C_Q = eQV_zz/h, where V_zz is the largest principal value in size of the electric field gradient at the nucleus, with the atoms at rest and no spin. η is that tensor's asymmetry, from 0 to 1, and near 1 the sign of C_Q means little. Q is 2.85783 for ²H, −25.58 for ¹⁷O, 772 for ¹¹⁵In, 107 for ⁷¹Ga and 122 for ⁶⁷Zn, in mb (Pyykkö, Mol. Phys. 116, 1328, 2018), the last good to 8%. The cores are frozen, so their polarisation is left out. The atoms described are any H, any hydroxyl's O, the nearest metal to any H on metal and, where electrons are trapped, the nearby metal or pair of metals whose spheres gain most s electrons in r²SCAN. Beside an H, those must also match the metals that hold the electrons in our DFT code. If that leaves no O or no metal, the most changed one is added, which is that within 4 Å whose 1s level the defect moves most, up or down. In, Ga and Zn count as bonded to O within 2.65, 2.35 and 2.5 Å, and to H within 2.45, 2.2 and 2.25, and H to O within 1.3. Against PySCF's r²SCAN with all electrons in 11 small molecules, the gradients at In, Ga and Zn were on average 10 to 12% too small with the usual potentials, and 2 to 4% with semicore ones, which free the next s and p shells. With either they were about 4% too small at O, and 3% too large at H. In four cells of amorphous InGaZnO₄, semicore potentials raised In's by 10%, Ga's by 9% and Zn's by 4%. No value here is corrected for that. In five defects' cells with the usual potentials, a cutoff of 600 eV or four k-points moved an element's in r²SCAN by under 1% on average. No larger cell was tried, and no second code has repeated a film. Against seven measured couplings of Zn, Ga and O in crystalline oxides and hydroxides, r²SCAN's median miss was 20%, which misses our bar of 15%, LAK's 20% and HSE06's 18%. r²SCAN's were 20 to 26% too small at three Ga, 43% at the one Zn, and up to 17% too large at three O. With semicore potentials, which we tried afterwards, its median miss was 18%. We found none at In or H, or in a film."], "members": [{"member": "cell 1, site 124, H 167 (In2)", "r²SCAN": 0.059, "LAK": 0.062, "HSE06": 0.061}, {"member": "cell 2, site 159, H 167 (InZn)", "r²SCAN": 0.038, "LAK": 0.04, "HSE06": 0.039}, {"member": "cell 3, site 136, H 167 (InGa)", "r²SCAN": 0.058, "LAK": 0.061, "HSE06": 0.06}, {"member": "cell 4, site 144, H 167 (InZn)", "r²SCAN": 0.06, "LAK": 0.062, "HSE06": 0.063}, {"member": "cell 5, site 107, H 167 (In2)", "r²SCAN": 0.03, "LAK": 0.031, "HSE06": 0.031}, {"member": "cell 6, site 84, H 167 (In)", "r²SCAN": 0.037, "LAK": 0.039, "HSE06": 0.038}, {"member": "cell 7, site 113, H 167 (InGa)", "note": "Its form leaves a lasting rearrangement of the film.", "r²SCAN": 0.068, "LAK": 0.071, "HSE06": 0.07}, {"member": "cell 8, site 148, H 167 (Ga)", "r²SCAN": 0.072, "LAK": 0.075, "HSE06": 0.073}], "agreement": {"margin": 0.002, "all methods": {"on_each_member's_sign": {"agree": 8, "disagree": 0}, "on_each_pair's_order": {"agree": 24, "disagree": 0, "too_close_to_tell": 4}}, "LAK against r²SCAN": {"on_each_member's_sign": {"agree": 8, "disagree": 0}, "on_each_pair's_order": {"agree": 24, "disagree": 0, "too_close_to_tell": 4}, "mean_difference": 0.00237, "mean_absolute_difference_as_percent_of_the_mean_size": 4.5, "mean_absolute_difference_in_changes_between_members_as_percent_of_their_mean_size": 4.5}, "HSE06 against r²SCAN": {"on_each_member's_sign": {"agree": 8, "disagree": 0}, "on_each_pair's_order": {"agree": 24, "disagree": 0, "too_close_to_tell": 4}, "mean_difference": 0.00163, "mean_absolute_difference_as_percent_of_the_mean_size": 3.1, "mean_absolute_difference_in_changes_between_members_as_percent_of_their_mean_size": 4.5}}}, {"quantity": "the size of ²H's C_Q at an H on metal at charge 0, in MHz", "methods_and_checks": ["Plane-wave PAW DFT in VASP 6.6.1, with the potentials In_d, Ga_d_GW, Zn, O and H, at 450 eV, in a periodic amorphous cell of about 72 metal atoms, made self-consistent at the one k-point (¼, ¼, ¼). Each run begins with a rough one in PBEsol, which in a charged cell gives a BRMIX warning, as it starts from neutral atoms. Every run is a single point at a structure that r²SCAN relaxed in our DFT code, in a cell that a learned potential had quenched. A defect's structure is a minimum from a search about one site. It needn't be the lowest there, nor its charge the stable one. The cell has one defect for about 100 O, and a uniform background cancels any charge. Its O are matched to the perfect film's by the least movement, which also names any vacant site, and a distance from the defect is from the nearest of that site and its H. r²SCAN and LAK are meta-GGAs, and HSE06 is a screened hybrid. A quadrupole coupling, as NMR sees it, is C_Q = eQV_zz/h, where V_zz is the largest principal value in size of the electric field gradient at the nucleus, with the atoms at rest and no spin. η is that tensor's asymmetry, from 0 to 1, and near 1 the sign of C_Q means little. Q is 2.85783 for ²H, −25.58 for ¹⁷O, 772 for ¹¹⁵In, 107 for ⁷¹Ga and 122 for ⁶⁷Zn, in mb (Pyykkö, Mol. Phys. 116, 1328, 2018), the last good to 8%. The cores are frozen, so their polarisation is left out. The atoms described are any H, any hydroxyl's O, the nearest metal to any H on metal and, where electrons are trapped, the nearby metal or pair of metals whose spheres gain most s electrons in r²SCAN. Beside an H, those must also match the metals that hold the electrons in our DFT code. If that leaves no O or no metal, the most changed one is added, which is that within 4 Å whose 1s level the defect moves most, up or down. In, Ga and Zn count as bonded to O within 2.65, 2.35 and 2.5 Å, and to H within 2.45, 2.2 and 2.25, and H to O within 1.3. Against PySCF's r²SCAN with all electrons in 11 small molecules, the gradients at In, Ga and Zn were on average 10 to 12% too small with the usual potentials, and 2 to 4% with semicore ones, which free the next s and p shells. With either they were about 4% too small at O, and 3% too large at H. In four cells of amorphous InGaZnO₄, semicore potentials raised In's by 10%, Ga's by 9% and Zn's by 4%. No value here is corrected for that. In five defects' cells with the usual potentials, a cutoff of 600 eV or four k-points moved an element's in r²SCAN by under 1% on average. No larger cell was tried, and no second code has repeated a film. Against seven measured couplings of Zn, Ga and O in crystalline oxides and hydroxides, r²SCAN's median miss was 20%, which misses our bar of 15%, LAK's 20% and HSE06's 18%. r²SCAN's were 20 to 26% too small at three Ga, 43% at the one Zn, and up to 17% too large at three O. With semicore potentials, which we tried afterwards, its median miss was 18%. We found none at In or H, or in a film."], "members": [{"member": "cell 1, site 124, H 167 (InZn)", "r²SCAN": 0.072, "LAK": 0.074, "HSE06": 0.074}, {"member": "cell 1, site 124, H 168 (In2)", "r²SCAN": 0.061, "LAK": 0.064, "HSE06": 0.063}, {"member": "cell 2, site 159, H 167 (InZn)", "r²SCAN": 0.062, "LAK": 0.064, "HSE06": 0.064}, {"member": "cell 2, site 159, H 168 (InZn)", "r²SCAN": 0.058, "LAK": 0.06, "HSE06": 0.06}, {"member": "cell 3, site 136, H 167 (In)", "r²SCAN": 0.073, "LAK": 0.076, "HSE06": 0.074}, {"member": "cell 3, site 136, H 168 (InGa)", "r²SCAN": 0.074, "LAK": 0.076, "HSE06": 0.076}, {"member": "cell 4, site 144, H 167 (Zn2)", "r²SCAN": 0.059, "LAK": 0.061, "HSE06": 0.063}, {"member": "cell 4, site 144, H 168 (InGa)", "r²SCAN": 0.076, "LAK": 0.079, "HSE06": 0.078}, {"member": "cell 5, site 107, H 167 (In3)", "r²SCAN": 0.048, "LAK": 0.05, "HSE06": 0.05}, {"member": "cell 5, site 107, H 168 (InZn)", "r²SCAN": 0.068, "LAK": 0.07, "HSE06": 0.071}, {"member": "cell 6, site 84, H 167 (In2)", "note": "Its form relaxes to another structure in HSE06.", "r²SCAN": 0.05, "LAK": 0.052, "HSE06": 0.052}, {"member": "cell 6, site 84, H 168 (InZn)", "note": "Its form relaxes to another structure in HSE06.", "r²SCAN": 0.06, "LAK": 0.061, "HSE06": 0.063}, {"member": "cell 7, site 113, H 167 (InZn)", "note": "Its form leaves a lasting rearrangement of the film.", "r²SCAN": 0.051, "LAK": 0.053, "HSE06": 0.053}, {"member": "cell 7, site 113, H 168 (InGa)", "note": "Its form leaves a lasting rearrangement of the film.", "r²SCAN": 0.077, "LAK": 0.08, "HSE06": 0.079}, {"member": "cell 8, site 148, H 167 (In)", "r²SCAN": 0.056, "LAK": 0.058, "HSE06": 0.057}, {"member": "cell 8, site 148, H 168 (Ga2)", "r²SCAN": 0.086, "LAK": 0.09, "HSE06": 0.088}], "agreement": {"margin": 0.002, "all methods": {"on_each_member's_sign": {"agree": 16, "disagree": 0}, "on_each_pair's_order": {"agree": 104, "disagree": 0, "too_close_to_tell": 16}}, "LAK against r²SCAN": {"on_each_member's_sign": {"agree": 16, "disagree": 0}, "on_each_pair's_order": {"agree": 105, "disagree": 0, "too_close_to_tell": 15}, "mean_difference": 0.00231, "mean_absolute_difference_as_percent_of_the_mean_size": 3.6, "mean_absolute_difference_in_changes_between_members_as_percent_of_their_mean_size": 5.5}, "HSE06 against r²SCAN": {"on_each_member's_sign": {"agree": 16, "disagree": 0}, "on_each_pair's_order": {"agree": 104, "disagree": 0, "too_close_to_tell": 16}, "mean_difference": 0.00213, "mean_absolute_difference_as_percent_of_the_mean_size": 3.3, "mean_absolute_difference_in_changes_between_members_as_percent_of_their_mean_size": 5.3}}}, {"quantity": "the size of ²H's C_Q at a hydroxyl's H at charge +2, in MHz", "methods_and_checks": ["Plane-wave PAW DFT in VASP 6.6.1, with the potentials In_d, Ga_d_GW, Zn, O and H, at 450 eV, in a periodic amorphous cell of about 72 metal atoms, made self-consistent at the one k-point (¼, ¼, ¼). Each run begins with a rough one in PBEsol, which in a charged cell gives a BRMIX warning, as it starts from neutral atoms. Every run is a single point at a structure that r²SCAN relaxed in our DFT code, in a cell that a learned potential had quenched. A defect's structure is a minimum from a search about one site. It needn't be the lowest there, nor its charge the stable one. The cell has one defect for about 100 O, and a uniform background cancels any charge. Its O are matched to the perfect film's by the least movement, which also names any vacant site, and a distance from the defect is from the nearest of that site and its H. r²SCAN and LAK are meta-GGAs, and HSE06 is a screened hybrid. A quadrupole coupling, as NMR sees it, is C_Q = eQV_zz/h, where V_zz is the largest principal value in size of the electric field gradient at the nucleus, with the atoms at rest and no spin. η is that tensor's asymmetry, from 0 to 1, and near 1 the sign of C_Q means little. Q is 2.85783 for ²H, −25.58 for ¹⁷O, 772 for ¹¹⁵In, 107 for ⁷¹Ga and 122 for ⁶⁷Zn, in mb (Pyykkö, Mol. Phys. 116, 1328, 2018), the last good to 8%. The cores are frozen, so their polarisation is left out. The atoms described are any H, any hydroxyl's O, the nearest metal to any H on metal and, where electrons are trapped, the nearby metal or pair of metals whose spheres gain most s electrons in r²SCAN. Beside an H, those must also match the metals that hold the electrons in our DFT code. If that leaves no O or no metal, the most changed one is added, which is that within 4 Å whose 1s level the defect moves most, up or down. In, Ga and Zn count as bonded to O within 2.65, 2.35 and 2.5 Å, and to H within 2.45, 2.2 and 2.25, and H to O within 1.3. Against PySCF's r²SCAN with all electrons in 11 small molecules, the gradients at In, Ga and Zn were on average 10 to 12% too small with the usual potentials, and 2 to 4% with semicore ones, which free the next s and p shells. With either they were about 4% too small at O, and 3% too large at H. In four cells of amorphous InGaZnO₄, semicore potentials raised In's by 10%, Ga's by 9% and Zn's by 4%. No value here is corrected for that. In five defects' cells with the usual potentials, a cutoff of 600 eV or four k-points moved an element's in r²SCAN by under 1% on average. No larger cell was tried, and no second code has repeated a film. Against seven measured couplings of Zn, Ga and O in crystalline oxides and hydroxides, r²SCAN's median miss was 20%, which misses our bar of 15%, LAK's 20% and HSE06's 18%. r²SCAN's were 20 to 26% too small at three Ga, 43% at the one Zn, and up to 17% too large at three O. With semicore potentials, which we tried afterwards, its median miss was 18%. We found none at In or H, or in a film."], "members": [{"member": "cell 1, site 124, H 168 (In3)", "r²SCAN": 0.211, "LAK": 0.209, "HSE06": 0.212}, {"member": "cell 2, site 159, H 168 (In3)", "r²SCAN": 0.276, "LAK": 0.276, "HSE06": 0.278}, {"member": "cell 3, site 136, H 168 (InGa)", "r²SCAN": 0.204, "LAK": 0.202, "HSE06": 0.205}, {"member": "cell 4, site 144, H 168 (Ga2Zn)", "r²SCAN": 0.26, "LAK": 0.26, "HSE06": 0.262}, {"member": "cell 5, site 107, H 168 (In2Zn)", "r²SCAN": 0.209, "LAK": 0.206, "HSE06": 0.21}, {"member": "cell 6, site 84, H 168 (In2Ga)", "r²SCAN": 0.286, "LAK": 0.286, "HSE06": 0.288}, {"member": "cell 7, site 113, H 168 (InGa)", "note": "Its form leaves a lasting rearrangement of the film.", "r²SCAN": 0.243, "LAK": 0.242, "HSE06": 0.244}, {"member": "cell 8, site 148, H 168 (In3)", "r²SCAN": 0.259, "LAK": 0.258, "HSE06": 0.26}], "agreement": {"margin": 0.002, "all methods": {"on_each_member's_sign": {"agree": 8, "disagree": 0}, "on_each_pair's_order": {"agree": 26, "disagree": 0, "too_close_to_tell": 2}}, "LAK against r²SCAN": {"on_each_member's_sign": {"agree": 8, "disagree": 0}, "on_each_pair's_order": {"agree": 26, "disagree": 0, "too_close_to_tell": 2}, "mean_difference": -0.00112, "mean_absolute_difference_as_percent_of_the_mean_size": 0.5, "mean_absolute_difference_in_changes_between_members_as_percent_of_their_mean_size": 3.5}, "HSE06 against r²SCAN": {"on_each_member's_sign": {"agree": 8, "disagree": 0}, "on_each_pair's_order": {"agree": 26, "disagree": 0, "too_close_to_tell": 2}, "mean_difference": 0.00138, "mean_absolute_difference_as_percent_of_the_mean_size": 0.6, "mean_absolute_difference_in_changes_between_members_as_percent_of_their_mean_size": 1.4}}}, {"quantity": "the size of ¹¹⁵In's C_Q at the nearest metal to an H on metal at charge 0, in MHz", "methods_and_checks": ["Plane-wave PAW DFT in VASP 6.6.1, with the potentials In_d, Ga_d_GW, Zn, O and H, at 450 eV, in a periodic amorphous cell of about 72 metal atoms, made self-consistent at the one k-point (¼, ¼, ¼). Each run begins with a rough one in PBEsol, which in a charged cell gives a BRMIX warning, as it starts from neutral atoms. Every run is a single point at a structure that r²SCAN relaxed in our DFT code, in a cell that a learned potential had quenched. A defect's structure is a minimum from a search about one site. It needn't be the lowest there, nor its charge the stable one. The cell has one defect for about 100 O, and a uniform background cancels any charge. Its O are matched to the perfect film's by the least movement, which also names any vacant site, and a distance from the defect is from the nearest of that site and its H. r²SCAN and LAK are meta-GGAs, and HSE06 is a screened hybrid. A quadrupole coupling, as NMR sees it, is C_Q = eQV_zz/h, where V_zz is the largest principal value in size of the electric field gradient at the nucleus, with the atoms at rest and no spin. η is that tensor's asymmetry, from 0 to 1, and near 1 the sign of C_Q means little. Q is 2.85783 for ²H, −25.58 for ¹⁷O, 772 for ¹¹⁵In, 107 for ⁷¹Ga and 122 for ⁶⁷Zn, in mb (Pyykkö, Mol. Phys. 116, 1328, 2018), the last good to 8%. The cores are frozen, so their polarisation is left out. The atoms described are any H, any hydroxyl's O, the nearest metal to any H on metal and, where electrons are trapped, the nearby metal or pair of metals whose spheres gain most s electrons in r²SCAN. Beside an H, those must also match the metals that hold the electrons in our DFT code. If that leaves no O or no metal, the most changed one is added, which is that within 4 Å whose 1s level the defect moves most, up or down. In, Ga and Zn count as bonded to O within 2.65, 2.35 and 2.5 Å, and to H within 2.45, 2.2 and 2.25, and H to O within 1.3. Against PySCF's r²SCAN with all electrons in 11 small molecules, the gradients at In, Ga and Zn were on average 10 to 12% too small with the usual potentials, and 2 to 4% with semicore ones, which free the next s and p shells. With either they were about 4% too small at O, and 3% too large at H. In four cells of amorphous InGaZnO₄, semicore potentials raised In's by 10%, Ga's by 9% and Zn's by 4%. No value here is corrected for that. In five defects' cells with the usual potentials, a cutoff of 600 eV or four k-points moved an element's in r²SCAN by under 1% on average. No larger cell was tried, and no second code has repeated a film. Against seven measured couplings of Zn, Ga and O in crystalline oxides and hydroxides, r²SCAN's median miss was 20%, which misses our bar of 15%, LAK's 20% and HSE06's 18%. r²SCAN's were 20 to 26% too small at three Ga, 43% at the one Zn, and up to 17% too large at three O. With semicore potentials, which we tried afterwards, its median miss was 18%. We found none at In or H, or in a film."], "members": [{"member": "cell 1, site 124, In 25 (4 O and 1 H)", "r²SCAN": 174.0, "LAK": 172.0, "HSE06": 182.0}, {"member": "cell 3, site 136, In 39 (3 O and 1 H)", "r²SCAN": 366.0, "LAK": 363.0, "HSE06": 383.0}, {"member": "cell 4, site 144, In 23 (4 O and 1 H)", "r²SCAN": 349.0, "LAK": 348.0, "HSE06": 365.0}, {"member": "cell 5, site 107, In 31 (5 O and 1 H)", "r²SCAN": 124.0, "LAK": 124.0, "HSE06": 129.0}, {"member": "cell 6, site 84, In 36 (5 O and 1 H)", "note": "Its form relaxes to another structure in HSE06.", "r²SCAN": 249.0, "LAK": 247.0, "HSE06": 268.0}, {"member": "cell 8, site 148, In 21 (4 O and 1 H)", "r²SCAN": 229.0, "LAK": 228.0, "HSE06": 240.0}], "agreement": {"margin": 2.0, "all methods": {"on_each_member's_sign": {"agree": 6, "disagree": 0}, "on_each_pair's_order": {"agree": 15, "disagree": 0}}, "LAK against r²SCAN": {"on_each_member's_sign": {"agree": 6, "disagree": 0}, "on_each_pair's_order": {"agree": 15, "disagree": 0}, "mean_difference": -1.5, "mean_absolute_difference_as_percent_of_the_mean_size": 0.6, "mean_absolute_difference_in_changes_between_members_as_percent_of_their_mean_size": 1.1}, "HSE06 against r²SCAN": {"on_each_member's_sign": {"agree": 6, "disagree": 0}, "on_each_pair's_order": {"agree": 15, "disagree": 0}, "mean_difference": 12.7, "mean_absolute_difference_as_percent_of_the_mean_size": 5.1, "mean_absolute_difference_in_changes_between_members_as_percent_of_their_mean_size": 5.8}}}, {"quantity": "the size of ¹¹⁵In's C_Q at the nearest metal to an H on metal at charge +2, in MHz", "methods_and_checks": ["Plane-wave PAW DFT in VASP 6.6.1, with the potentials In_d, Ga_d_GW, Zn, O and H, at 450 eV, in a periodic amorphous cell of about 72 metal atoms, made self-consistent at the one k-point (¼, ¼, ¼). Each run begins with a rough one in PBEsol, which in a charged cell gives a BRMIX warning, as it starts from neutral atoms. Every run is a single point at a structure that r²SCAN relaxed in our DFT code, in a cell that a learned potential had quenched. A defect's structure is a minimum from a search about one site. It needn't be the lowest there, nor its charge the stable one. The cell has one defect for about 100 O, and a uniform background cancels any charge. Its O are matched to the perfect film's by the least movement, which also names any vacant site, and a distance from the defect is from the nearest of that site and its H. r²SCAN and LAK are meta-GGAs, and HSE06 is a screened hybrid. A quadrupole coupling, as NMR sees it, is C_Q = eQV_zz/h, where V_zz is the largest principal value in size of the electric field gradient at the nucleus, with the atoms at rest and no spin. η is that tensor's asymmetry, from 0 to 1, and near 1 the sign of C_Q means little. Q is 2.85783 for ²H, −25.58 for ¹⁷O, 772 for ¹¹⁵In, 107 for ⁷¹Ga and 122 for ⁶⁷Zn, in mb (Pyykkö, Mol. Phys. 116, 1328, 2018), the last good to 8%. The cores are frozen, so their polarisation is left out. The atoms described are any H, any hydroxyl's O, the nearest metal to any H on metal and, where electrons are trapped, the nearby metal or pair of metals whose spheres gain most s electrons in r²SCAN. Beside an H, those must also match the metals that hold the electrons in our DFT code. If that leaves no O or no metal, the most changed one is added, which is that within 4 Å whose 1s level the defect moves most, up or down. In, Ga and Zn count as bonded to O within 2.65, 2.35 and 2.5 Å, and to H within 2.45, 2.2 and 2.25, and H to O within 1.3. Against PySCF's r²SCAN with all electrons in 11 small molecules, the gradients at In, Ga and Zn were on average 10 to 12% too small with the usual potentials, and 2 to 4% with semicore ones, which free the next s and p shells. With either they were about 4% too small at O, and 3% too large at H. In four cells of amorphous InGaZnO₄, semicore potentials raised In's by 10%, Ga's by 9% and Zn's by 4%. No value here is corrected for that. In five defects' cells with the usual potentials, a cutoff of 600 eV or four k-points moved an element's in r²SCAN by under 1% on average. No larger cell was tried, and no second code has repeated a film. Against seven measured couplings of Zn, Ga and O in crystalline oxides and hydroxides, r²SCAN's median miss was 20%, which misses our bar of 15%, LAK's 20% and HSE06's 18%. r²SCAN's were 20 to 26% too small at three Ga, 43% at the one Zn, and up to 17% too large at three O. With semicore potentials, which we tried afterwards, its median miss was 18%. We found none at In or H, or in a film."], "members": [{"member": "cell 1, site 124, In 25 (4 O and 1 H)", "r²SCAN": 136.0, "LAK": 135.0, "HSE06": 140.0}, {"member": "cell 2, site 159, In 30 (4 O and 1 H)", "r²SCAN": 316.0, "LAK": 315.0, "HSE06": 332.0}, {"member": "cell 5, site 107, In 31 (5 O and 1 H)", "r²SCAN": 82.0, "LAK": 82.0, "HSE06": 87.0}, {"member": "cell 6, site 84, In 22 (5 O and 1 H)", "r²SCAN": 189.0, "LAK": 189.0, "HSE06": 199.0}], "agreement": {"margin": 2.0, "all methods": {"on_each_member's_sign": {"agree": 4, "disagree": 0}, "on_each_pair's_order": {"agree": 6, "disagree": 0}}, "LAK against r²SCAN": {"on_each_member's_sign": {"agree": 4, "disagree": 0}, "on_each_pair's_order": {"agree": 6, "disagree": 0}, "mean_difference": -0.5, "mean_absolute_difference_as_percent_of_the_mean_size": 0.3, "mean_absolute_difference_in_changes_between_members_as_percent_of_their_mean_size": 0.5}, "HSE06 against r²SCAN": {"on_each_member's_sign": {"agree": 4, "disagree": 0}, "on_each_pair's_order": {"agree": 6, "disagree": 0}, "mean_difference": 8.75, "mean_absolute_difference_as_percent_of_the_mean_size": 4.8, "mean_absolute_difference_in_changes_between_members_as_percent_of_their_mean_size": 5.4}}}, {"quantity": "the size of ¹⁷O's C_Q at a hydroxyl's O at charge +2, in MHz", "methods_and_checks": ["Plane-wave PAW DFT in VASP 6.6.1, with the potentials In_d, Ga_d_GW, Zn, O and H, at 450 eV, in a periodic amorphous cell of about 72 metal atoms, made self-consistent at the one k-point (¼, ¼, ¼). Each run begins with a rough one in PBEsol, which in a charged cell gives a BRMIX warning, as it starts from neutral atoms. Every run is a single point at a structure that r²SCAN relaxed in our DFT code, in a cell that a learned potential had quenched. A defect's structure is a minimum from a search about one site. It needn't be the lowest there, nor its charge the stable one. The cell has one defect for about 100 O, and a uniform background cancels any charge. Its O are matched to the perfect film's by the least movement, which also names any vacant site, and a distance from the defect is from the nearest of that site and its H. r²SCAN and LAK are meta-GGAs, and HSE06 is a screened hybrid. A quadrupole coupling, as NMR sees it, is C_Q = eQV_zz/h, where V_zz is the largest principal value in size of the electric field gradient at the nucleus, with the atoms at rest and no spin. η is that tensor's asymmetry, from 0 to 1, and near 1 the sign of C_Q means little. Q is 2.85783 for ²H, −25.58 for ¹⁷O, 772 for ¹¹⁵In, 107 for ⁷¹Ga and 122 for ⁶⁷Zn, in mb (Pyykkö, Mol. Phys. 116, 1328, 2018), the last good to 8%. The cores are frozen, so their polarisation is left out. The atoms described are any H, any hydroxyl's O, the nearest metal to any H on metal and, where electrons are trapped, the nearby metal or pair of metals whose spheres gain most s electrons in r²SCAN. Beside an H, those must also match the metals that hold the electrons in our DFT code. If that leaves no O or no metal, the most changed one is added, which is that within 4 Å whose 1s level the defect moves most, up or down. In, Ga and Zn count as bonded to O within 2.65, 2.35 and 2.5 Å, and to H within 2.45, 2.2 and 2.25, and H to O within 1.3. Against PySCF's r²SCAN with all electrons in 11 small molecules, the gradients at In, Ga and Zn were on average 10 to 12% too small with the usual potentials, and 2 to 4% with semicore ones, which free the next s and p shells. With either they were about 4% too small at O, and 3% too large at H. In four cells of amorphous InGaZnO₄, semicore potentials raised In's by 10%, Ga's by 9% and Zn's by 4%. No value here is corrected for that. In five defects' cells with the usual potentials, a cutoff of 600 eV or four k-points moved an element's in r²SCAN by under 1% on average. No larger cell was tried, and no second code has repeated a film. Against seven measured couplings of Zn, Ga and O in crystalline oxides and hydroxides, r²SCAN's median miss was 20%, which misses our bar of 15%, LAK's 20% and HSE06's 18%. r²SCAN's were 20 to 26% too small at three Ga, 43% at the one Zn, and up to 17% too large at three O. With semicore potentials, which we tried afterwards, its median miss was 18%. We found none at In or H, or in a film."], "members": [{"member": "cell 1, site 124, O 119 (In3)", "r²SCAN": 4.66, "LAK": 4.93, "HSE06": 4.83}, {"member": "cell 2, site 159, O 79 (In3)", "r²SCAN": 5.04, "LAK": 5.4, "HSE06": 5.01}, {"member": "cell 3, site 136, O 140 (InGa)", "r²SCAN": 6.08, "LAK": 5.97, "HSE06": 6.24}, {"member": "cell 4, site 144, O 94 (Ga2Zn)", "r²SCAN": 6.01, "LAK": 6.36, "HSE06": 6.0}, {"member": "cell 5, site 107, O 88 (In2Zn)", "r²SCAN": 3.57, "LAK": 3.91, "HSE06": 3.57}, {"member": "cell 6, site 84, O 134 (In2Ga)", "r²SCAN": 5.76, "LAK": 6.06, "HSE06": 5.73}, {"member": "cell 7, site 113, O 87 (InGa)", "note": "Its form leaves a lasting rearrangement of the film.", "r²SCAN": 6.42, "LAK": 6.15, "HSE06": 6.65}, {"member": "cell 8, site 148, O 90 (In3)", "r²SCAN": 5.19, "LAK": 5.48, "HSE06": 5.18}], "agreement": {"margin": 0.02, "all methods": {"on_each_member's_sign": {"agree": 8, "disagree": 0}, "on_each_pair's_order": {"agree": 25, "disagree": 3}}, "LAK against r²SCAN": {"on_each_member's_sign": {"agree": 8, "disagree": 0}, "on_each_pair's_order": {"agree": 25, "disagree": 3}, "mean_difference": 0.191, "mean_absolute_difference_as_percent_of_the_mean_size": 5.4, "mean_absolute_difference_in_changes_between_members_as_percent_of_their_mean_size": 22.7}, "HSE06 against r²SCAN": {"on_each_member's_sign": {"agree": 8, "disagree": 0}, "on_each_pair's_order": {"agree": 28, "disagree": 0}, "mean_difference": 0.06, "mean_absolute_difference_as_percent_of_the_mean_size": 1.5, "mean_absolute_difference_in_changes_between_members_as_percent_of_their_mean_size": 10.9}}}, {"quantity": "the size of ¹⁷O's C_Q at the most changed O within 4 Å at charge 0, in MHz", "methods_and_checks": ["Plane-wave PAW DFT in VASP 6.6.1, with the potentials In_d, Ga_d_GW, Zn, O and H, at 450 eV, in a periodic amorphous cell of about 72 metal atoms, made self-consistent at the one k-point (¼, ¼, ¼). Each run begins with a rough one in PBEsol, which in a charged cell gives a BRMIX warning, as it starts from neutral atoms. Every run is a single point at a structure that r²SCAN relaxed in our DFT code, in a cell that a learned potential had quenched. A defect's structure is a minimum from a search about one site. It needn't be the lowest there, nor its charge the stable one. The cell has one defect for about 100 O, and a uniform background cancels any charge. Its O are matched to the perfect film's by the least movement, which also names any vacant site, and a distance from the defect is from the nearest of that site and its H. r²SCAN and LAK are meta-GGAs, and HSE06 is a screened hybrid. A quadrupole coupling, as NMR sees it, is C_Q = eQV_zz/h, where V_zz is the largest principal value in size of the electric field gradient at the nucleus, with the atoms at rest and no spin. η is that tensor's asymmetry, from 0 to 1, and near 1 the sign of C_Q means little. Q is 2.85783 for ²H, −25.58 for ¹⁷O, 772 for ¹¹⁵In, 107 for ⁷¹Ga and 122 for ⁶⁷Zn, in mb (Pyykkö, Mol. Phys. 116, 1328, 2018), the last good to 8%. The cores are frozen, so their polarisation is left out. The atoms described are any H, any hydroxyl's O, the nearest metal to any H on metal and, where electrons are trapped, the nearby metal or pair of metals whose spheres gain most s electrons in r²SCAN. Beside an H, those must also match the metals that hold the electrons in our DFT code. If that leaves no O or no metal, the most changed one is added, which is that within 4 Å whose 1s level the defect moves most, up or down. In, Ga and Zn count as bonded to O within 2.65, 2.35 and 2.5 Å, and to H within 2.45, 2.2 and 2.25, and H to O within 1.3. Against PySCF's r²SCAN with all electrons in 11 small molecules, the gradients at In, Ga and Zn were on average 10 to 12% too small with the usual potentials, and 2 to 4% with semicore ones, which free the next s and p shells. With either they were about 4% too small at O, and 3% too large at H. In four cells of amorphous InGaZnO₄, semicore potentials raised In's by 10%, Ga's by 9% and Zn's by 4%. No value here is corrected for that. In five defects' cells with the usual potentials, a cutoff of 600 eV or four k-points moved an element's in r²SCAN by under 1% on average. No larger cell was tried, and no second code has repeated a film. Against seven measured couplings of Zn, Ga and O in crystalline oxides and hydroxides, r²SCAN's median miss was 20%, which misses our bar of 15%, LAK's 20% and HSE06's 18%. r²SCAN's were 20 to 26% too small at three Ga, 43% at the one Zn, and up to 17% too large at three O. With semicore potentials, which we tried afterwards, its median miss was 18%. We found none at In or H, or in a film."], "members": [{"member": "cell 1, site 124, O 78 (In4)", "r²SCAN": 3.17, "LAK": 2.92, "HSE06": 3.4}, {"member": "cell 2, site 159, O 96 (InGaZn2)", "r²SCAN": 2.74, "LAK": 2.62, "HSE06": 2.82}, {"member": "cell 3, site 136, O 86 (In3)", "r²SCAN": 5.72, "LAK": 5.36, "HSE06": 5.98}, {"member": "cell 4, site 144, O 92 (In2Zn2)", "r²SCAN": 5.19, "LAK": 4.91, "HSE06": 5.38}, {"member": "cell 5, site 107, O 120 (In4)", "r²SCAN": 3.44, "LAK": 3.2, "HSE06": 3.65}, {"member": "cell 6, site 84, O 134 (In3Ga)", "note": "Its form relaxes to another structure in HSE06.", "r²SCAN": 2.88, "LAK": 2.74, "HSE06": 2.98}, {"member": "cell 7, site 113, O 87 (In3Ga)", "note": "Its form leaves a lasting rearrangement of the film.", "r²SCAN": 2.25, "LAK": 2.19, "HSE06": 2.24}, {"member": "cell 8, site 148, O 166 (InGaZn)", "r²SCAN": 3.93, "LAK": 3.67, "HSE06": 4.09}], "agreement": {"margin": 0.02, "all methods": {"on_each_member's_sign": {"agree": 8, "disagree": 0}, "on_each_pair's_order": {"agree": 28, "disagree": 0}}, "LAK against r²SCAN": {"on_each_member's_sign": {"agree": 8, "disagree": 0}, "on_each_pair's_order": {"agree": 28, "disagree": 0}, "mean_difference": -0.214, "mean_absolute_difference_as_percent_of_the_mean_size": 5.8, "mean_absolute_difference_in_changes_between_members_as_percent_of_their_mean_size": 8.2}, "HSE06 against r²SCAN": {"on_each_member's_sign": {"agree": 8, "disagree": 0}, "on_each_pair's_order": {"agree": 28, "disagree": 0}, "mean_difference": 0.152, "mean_absolute_difference_as_percent_of_the_mean_size": 4.2, "mean_absolute_difference_in_changes_between_members_as_percent_of_their_mean_size": 7.5}}}, {"quantity": "the size of ⁶⁷Zn's C_Q at the nearest metal to an H on metal at charge 0, in MHz", "methods_and_checks": ["Plane-wave PAW DFT in VASP 6.6.1, with the potentials In_d, Ga_d_GW, Zn, O and H, at 450 eV, in a periodic amorphous cell of about 72 metal atoms, made self-consistent at the one k-point (¼, ¼, ¼). Each run begins with a rough one in PBEsol, which in a charged cell gives a BRMIX warning, as it starts from neutral atoms. Every run is a single point at a structure that r²SCAN relaxed in our DFT code, in a cell that a learned potential had quenched. A defect's structure is a minimum from a search about one site. It needn't be the lowest there, nor its charge the stable one. The cell has one defect for about 100 O, and a uniform background cancels any charge. Its O are matched to the perfect film's by the least movement, which also names any vacant site, and a distance from the defect is from the nearest of that site and its H. r²SCAN and LAK are meta-GGAs, and HSE06 is a screened hybrid. A quadrupole coupling, as NMR sees it, is C_Q = eQV_zz/h, where V_zz is the largest principal value in size of the electric field gradient at the nucleus, with the atoms at rest and no spin. η is that tensor's asymmetry, from 0 to 1, and near 1 the sign of C_Q means little. Q is 2.85783 for ²H, −25.58 for ¹⁷O, 772 for ¹¹⁵In, 107 for ⁷¹Ga and 122 for ⁶⁷Zn, in mb (Pyykkö, Mol. Phys. 116, 1328, 2018), the last good to 8%. The cores are frozen, so their polarisation is left out. The atoms described are any H, any hydroxyl's O, the nearest metal to any H on metal and, where electrons are trapped, the nearby metal or pair of metals whose spheres gain most s electrons in r²SCAN. Beside an H, those must also match the metals that hold the electrons in our DFT code. If that leaves no O or no metal, the most changed one is added, which is that within 4 Å whose 1s level the defect moves most, up or down. In, Ga and Zn count as bonded to O within 2.65, 2.35 and 2.5 Å, and to H within 2.45, 2.2 and 2.25, and H to O within 1.3. Against PySCF's r²SCAN with all electrons in 11 small molecules, the gradients at In, Ga and Zn were on average 10 to 12% too small with the usual potentials, and 2 to 4% with semicore ones, which free the next s and p shells. With either they were about 4% too small at O, and 3% too large at H. In four cells of amorphous InGaZnO₄, semicore potentials raised In's by 10%, Ga's by 9% and Zn's by 4%. No value here is corrected for that. In five defects' cells with the usual potentials, a cutoff of 600 eV or four k-points moved an element's in r²SCAN by under 1% on average. No larger cell was tried, and no second code has repeated a film. Against seven measured couplings of Zn, Ga and O in crystalline oxides and hydroxides, r²SCAN's median miss was 20%, which misses our bar of 15%, LAK's 20% and HSE06's 18%. r²SCAN's were 20 to 26% too small at three Ga, 43% at the one Zn, and up to 17% too large at three O. With semicore potentials, which we tried afterwards, its median miss was 18%. We found none at In or H, or in a film."], "members": [{"member": "cell 1, site 124, Zn 59 (3 O and 1 H)", "r²SCAN": 15.8, "LAK": 15.7, "HSE06": 16.1}, {"member": "cell 2, site 159, Zn 60 (4 O and 1 H)", "r²SCAN": 21.0, "LAK": 21.6, "HSE06": 21.6}, {"member": "cell 2, site 159, Zn 65 (3 O and 1 H)", "r²SCAN": 19.0, "LAK": 19.3, "HSE06": 19.3}, {"member": "cell 4, site 144, Zn 57 (3 O and 1 H)", "r²SCAN": 14.4, "LAK": 14.6, "HSE06": 14.9}, {"member": "cell 5, site 107, Zn 59 (3 O and 1 H)", "r²SCAN": 9.6, "LAK": 9.7, "HSE06": 9.8}, {"member": "cell 6, site 84, Zn 59 (3 O and 1 H)", "note": "Its form relaxes to another structure in HSE06.", "r²SCAN": 21.6, "LAK": 21.5, "HSE06": 21.8}, {"member": "cell 7, site 113, Zn 61 (4 O and 1 H)", "note": "Its form leaves a lasting rearrangement of the film.", "r²SCAN": 11.1, "LAK": 11.2, "HSE06": 11.4}], "agreement": {"margin": 0.2, "all methods": {"on_each_member's_sign": {"agree": 7, "disagree": 0}, "on_each_pair's_order": {"agree": 20, "disagree": 0, "too_close_to_tell": 1}}, "LAK against r²SCAN": {"on_each_member's_sign": {"agree": 7, "disagree": 0}, "on_each_pair's_order": {"agree": 20, "disagree": 0, "too_close_to_tell": 1}, "mean_difference": 0.157, "mean_absolute_difference_as_percent_of_the_mean_size": 1.3, "mean_absolute_difference_in_changes_between_members_as_percent_of_their_mean_size": 5.0}, "HSE06 against r²SCAN": {"on_each_member's_sign": {"agree": 7, "disagree": 0}, "on_each_pair's_order": {"agree": 20, "disagree": 0, "too_close_to_tell": 1}, "mean_difference": 0.343, "mean_absolute_difference_as_percent_of_the_mean_size": 2.1, "mean_absolute_difference_in_changes_between_members_as_percent_of_their_mean_size": 3.0}}}, {"quantity": "the size of ⁷¹Ga's C_Q at the nearest metal to an H on metal at charge 0, in MHz", "methods_and_checks": ["Plane-wave PAW DFT in VASP 6.6.1, with the potentials In_d, Ga_d_GW, Zn, O and H, at 450 eV, in a periodic amorphous cell of about 72 metal atoms, made self-consistent at the one k-point (¼, ¼, ¼). Each run begins with a rough one in PBEsol, which in a charged cell gives a BRMIX warning, as it starts from neutral atoms. Every run is a single point at a structure that r²SCAN relaxed in our DFT code, in a cell that a learned potential had quenched. A defect's structure is a minimum from a search about one site. It needn't be the lowest there, nor its charge the stable one. The cell has one defect for about 100 O, and a uniform background cancels any charge. Its O are matched to the perfect film's by the least movement, which also names any vacant site, and a distance from the defect is from the nearest of that site and its H. r²SCAN and LAK are meta-GGAs, and HSE06 is a screened hybrid. A quadrupole coupling, as NMR sees it, is C_Q = eQV_zz/h, where V_zz is the largest principal value in size of the electric field gradient at the nucleus, with the atoms at rest and no spin. η is that tensor's asymmetry, from 0 to 1, and near 1 the sign of C_Q means little. Q is 2.85783 for ²H, −25.58 for ¹⁷O, 772 for ¹¹⁵In, 107 for ⁷¹Ga and 122 for ⁶⁷Zn, in mb (Pyykkö, Mol. Phys. 116, 1328, 2018), the last good to 8%. The cores are frozen, so their polarisation is left out. The atoms described are any H, any hydroxyl's O, the nearest metal to any H on metal and, where electrons are trapped, the nearby metal or pair of metals whose spheres gain most s electrons in r²SCAN. Beside an H, those must also match the metals that hold the electrons in our DFT code. If that leaves no O or no metal, the most changed one is added, which is that within 4 Å whose 1s level the defect moves most, up or down. In, Ga and Zn count as bonded to O within 2.65, 2.35 and 2.5 Å, and to H within 2.45, 2.2 and 2.25, and H to O within 1.3. Against PySCF's r²SCAN with all electrons in 11 small molecules, the gradients at In, Ga and Zn were on average 10 to 12% too small with the usual potentials, and 2 to 4% with semicore ones, which free the next s and p shells. With either they were about 4% too small at O, and 3% too large at H. In four cells of amorphous InGaZnO₄, semicore potentials raised In's by 10%, Ga's by 9% and Zn's by 4%. No value here is corrected for that. In five defects' cells with the usual potentials, a cutoff of 600 eV or four k-points moved an element's in r²SCAN by under 1% on average. No larger cell was tried, and no second code has repeated a film. Against seven measured couplings of Zn, Ga and O in crystalline oxides and hydroxides, r²SCAN's median miss was 20%, which misses our bar of 15%, LAK's 20% and HSE06's 18%. r²SCAN's were 20 to 26% too small at three Ga, 43% at the one Zn, and up to 17% too large at three O. With semicore potentials, which we tried afterwards, its median miss was 18%. We found none at In or H, or in a film."], "members": [{"member": "cell 3, site 136, Ga 50 (4 O and 1 H)", "r²SCAN": 5.4, "LAK": 5.5, "HSE06": 5.2}, {"member": "cell 7, site 113, Ga 48 (3 O and 1 H)", "note": "Its form leaves a lasting rearrangement of the film.", "r²SCAN": 8.0, "LAK": 8.3, "HSE06": 8.8}, {"member": "cell 8, site 148, Ga 50 (4 O and 1 H)", "r²SCAN": 35.2, "LAK": 35.4, "HSE06": 36.0}], "agreement": {"margin": 0.2, "all methods": {"on_each_member's_sign": {"agree": 3, "disagree": 0}, "on_each_pair's_order": {"agree": 3, "disagree": 0}}, "LAK against r²SCAN": {"on_each_member's_sign": {"agree": 3, "disagree": 0}, "on_each_pair's_order": {"agree": 3, "disagree": 0}, "mean_difference": 0.2, "mean_absolute_difference_as_percent_of_the_mean_size": 1.2, "mean_absolute_difference_in_changes_between_members_as_percent_of_their_mean_size": 0.7}, "HSE06 against r²SCAN": {"on_each_member's_sign": {"agree": 3, "disagree": 0}, "on_each_pair's_order": {"agree": 3, "disagree": 0}, "mean_difference": 0.467, "mean_absolute_difference_as_percent_of_the_mean_size": 3.7, "mean_absolute_difference_in_changes_between_members_as_percent_of_their_mean_size": 3.4}}}, {"quantity": "the size of ⁷¹Ga's C_Q at the nearest metal to an H on metal at charge +2, in MHz", "methods_and_checks": ["Plane-wave PAW DFT in VASP 6.6.1, with the potentials In_d, Ga_d_GW, Zn, O and H, at 450 eV, in a periodic amorphous cell of about 72 metal atoms, made self-consistent at the one k-point (¼, ¼, ¼). Each run begins with a rough one in PBEsol, which in a charged cell gives a BRMIX warning, as it starts from neutral atoms. Every run is a single point at a structure that r²SCAN relaxed in our DFT code, in a cell that a learned potential had quenched. A defect's structure is a minimum from a search about one site. It needn't be the lowest there, nor its charge the stable one. The cell has one defect for about 100 O, and a uniform background cancels any charge. Its O are matched to the perfect film's by the least movement, which also names any vacant site, and a distance from the defect is from the nearest of that site and its H. r²SCAN and LAK are meta-GGAs, and HSE06 is a screened hybrid. A quadrupole coupling, as NMR sees it, is C_Q = eQV_zz/h, where V_zz is the largest principal value in size of the electric field gradient at the nucleus, with the atoms at rest and no spin. η is that tensor's asymmetry, from 0 to 1, and near 1 the sign of C_Q means little. Q is 2.85783 for ²H, −25.58 for ¹⁷O, 772 for ¹¹⁵In, 107 for ⁷¹Ga and 122 for ⁶⁷Zn, in mb (Pyykkö, Mol. Phys. 116, 1328, 2018), the last good to 8%. The cores are frozen, so their polarisation is left out. The atoms described are any H, any hydroxyl's O, the nearest metal to any H on metal and, where electrons are trapped, the nearby metal or pair of metals whose spheres gain most s electrons in r²SCAN. Beside an H, those must also match the metals that hold the electrons in our DFT code. If that leaves no O or no metal, the most changed one is added, which is that within 4 Å whose 1s level the defect moves most, up or down. In, Ga and Zn count as bonded to O within 2.65, 2.35 and 2.5 Å, and to H within 2.45, 2.2 and 2.25, and H to O within 1.3. Against PySCF's r²SCAN with all electrons in 11 small molecules, the gradients at In, Ga and Zn were on average 10 to 12% too small with the usual potentials, and 2 to 4% with semicore ones, which free the next s and p shells. With either they were about 4% too small at O, and 3% too large at H. In four cells of amorphous InGaZnO₄, semicore potentials raised In's by 10%, Ga's by 9% and Zn's by 4%. No value here is corrected for that. In five defects' cells with the usual potentials, a cutoff of 600 eV or four k-points moved an element's in r²SCAN by under 1% on average. No larger cell was tried, and no second code has repeated a film. Against seven measured couplings of Zn, Ga and O in crystalline oxides and hydroxides, r²SCAN's median miss was 20%, which misses our bar of 15%, LAK's 20% and HSE06's 18%. r²SCAN's were 20 to 26% too small at three Ga, 43% at the one Zn, and up to 17% too large at three O. With semicore potentials, which we tried afterwards, its median miss was 18%. We found none at In or H, or in a film."], "members": [{"member": "cell 3, site 136, Ga 50 (4 O and 1 H)", "r²SCAN": 7.9, "LAK": 8.1, "HSE06": 8.0}, {"member": "cell 7, site 113, Ga 48 (3 O and 1 H)", "note": "Its form leaves a lasting rearrangement of the film.", "r²SCAN": 16.8, "LAK": 17.0, "HSE06": 17.4}, {"member": "cell 8, site 148, Ga 50 (4 O and 1 H)", "r²SCAN": 29.2, "LAK": 29.3, "HSE06": 29.9}], "agreement": {"margin": 0.2, "all methods": {"on_each_member's_sign": {"agree": 3, "disagree": 0}, "on_each_pair's_order": {"agree": 3, "disagree": 0}}, "LAK against r²SCAN": {"on_each_member's_sign": {"agree": 3, "disagree": 0}, "on_each_pair's_order": {"agree": 3, "disagree": 0}, "mean_difference": 0.167, "mean_absolute_difference_as_percent_of_the_mean_size": 0.9, "mean_absolute_difference_in_changes_between_members_as_percent_of_their_mean_size": 0.5}, "HSE06 against r²SCAN": {"on_each_member's_sign": {"agree": 3, "disagree": 0}, "on_each_pair's_order": {"agree": 3, "disagree": 0}, "mean_difference": 0.467, "mean_absolute_difference_as_percent_of_the_mean_size": 2.6, "mean_absolute_difference_in_changes_between_members_as_percent_of_their_mean_size": 2.8}}}]}